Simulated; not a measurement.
{"step": "SiClF3* → SiF3* + Cl*", "face": "NbSi₂(10-12)", "about": "Part of a network of reactions for the thermal atomic layer deposition of NbSi2 on itself. The slab was cut from the crystal at rev-vdW-DF2's lattice (a = 4.810, c = 6.607 Å), and is 7.6 Å thick, with its lowest 52% of atoms held and Si outermost. In rev-vdW-DF2 it had the lowest surface energy, by only 1 to 3%, of 24 endings of 6 low-index faces that aren't polar, each in its smallest cell, at chemical potentials midway between those of the film's equilibria with its two neighbouring solids. In rev-vdW-DF2's tests of this slab with Cl, CO and an adatom, a finer k-mesh than the energies' moved an energy of adsorption by up to 0.006 eV (0.5%), a wider cell (where the site was the same) by 0.01 eV (1.0%), and more held layers by 0.03 eV (2.5%), where the percentages are of those energies' mean size.", "method": "Plane-wave PAW DFT in our DFT code. rev-vdW-DF2 made the structures and vibrations, from starts that learned potentials proposed, and r²SCAN+rVV10, optB88-vdW and RPBE are single points on those structures. optB88-vdW is close kin to rev-vdW-DF2, so their agreement shows little, and RPBE has no dispersion, so it binds large fragments too weakly. A star marks what is adsorbed. Each fragment is alone in its cell on a clean face, where a film that grows is crowded and rough. Energies are electronic, with no zero-point energy unless they say so. The slab is Nb27Si60, with its lowest 45 atoms held, in a cell of 1.53 nm² by 25 Å, with a dipole correction. Its k-mesh is 2×2 shifted for structures and 3×3 shifted for energies, which are extrapolated from a Gaussian smearing of 0.2 eV. Each energy had a search for lower electronic states. rev-vdW-DF2's also tested for a magnet, and the other methods have spin only where it found one. Wavenumbers are with the slab held still, so by the reduced mass the stretch of a bond to one of its atoms is too low, by up to about half where that atom is much the lighter. Reactants and products are each at their lowest found, and apart, from runs that aren't among those timed here. For a metal complex that any cycle doses, a whole silane, H2, O2, O3 and N2O, that is only among the forms in which it lands from the gas. Free molecules and solids were relaxed in rev-vdW-DF2 too, in cells and meshes of their own, and each method has one cutoff for them and the slab. Atoms count as bonded within 1.22 times the sum of their covalent radii plus 0.1 Å, and hollows of different stacking aren't told apart.", "search": "The learned potential PET-MAD began 18 scans and 40 guesses with the bonds half made, and refined the lowest, which it also tried at 24 other places. Another learned potential climbed from 32 copies of the lowest tops. DFT tried 2 of the lowest paths, and a lower one may exist. Moves between sites and conformers are taken to be faster than the step. One calculator jumped between all these structures, which is the likely cause of any warning on its trajectory's energy.", "known_errors": ["Against 15 barriers of small molecules on Ru, Rh, Ir and NiAl, derived from measurements (three are those of functionals that match molecular beams, one of them RPBE), the mean absolute error was 0.41 eV (46% of the mean size) in rev-vdW-DF2, 0.50 (55%) in r²SCAN+rVV10, 0.35 (39%) in optB88-vdW and 0.16 (18%) in RPBE. On average rev-vdW-DF2 put the 7 from the gas 0.56 eV (77%) too low, the 5 splittings on the surface 0.29 eV (31%) too low and the 3 recombinations 0.28 eV (22%) too high. In rev-vdW-DF2, 29 differences between them of over 0.2 eV (0.87 on average) were 58% off, and 86% had the right sign. So rev-vdW-DF2 missed our pass mark (0.2 eV and 25%, with differences under 50% off and 85% right in sign). RPBE met it. Trends between faces are barely tested. No measured case had a halogen, a precursor or a large ligand, or was on Mo or a silicide.", "A random 162 steps were searched again on PET-MAD alone, about three times as hard and from another seed. In rev-vdW-DF2 its top was over 0.1 eV lower (about 14% of a typical barrier) in 24, and that much higher in 11. Only 10 of the lower ones were converged saddles that lead to the products, and those were at most 0.5 eV lower.", "As a test of the program alone, VASP made r²SCAN+rVV10 single points on the same structures for 1099 steps of smaller fragments without spin. Its barriers differed from our DFT code's by a mean 0.004 eV (0.6% of their mean size), and by at most 0.03."], "outcome": "The top is a saddle that was converged on DFT's forces, with a negative curvature along its mode. DFT relaxations from its two sides gave the structures before and after it. Those could stop at 0.05 eV/Å, so either may be a shelf and no true minimum.", "top_above_the_reactants_eV": {"rev-vdW-DF2": 0.46, "r²SCAN+rVV10": 0.52, "optB88-vdW": 0.49, "RPBE": 0.71, "range": "0.25 eV, 46% of their mean size (0.06 eV without RPBE)"}, "top_above_the_free_molecule_eV": {"rev-vdW-DF2": 0.18, "r²SCAN+rVV10": 0.22, "optB88-vdW": 0.13, "RPBE": 0.83, "range": "0.70 eV, 206% of their mean size (0.09 eV without RPBE)", "signs": "agree"}, "reaction_energy_eV": {"rev-vdW-DF2": -0.95, "r²SCAN+rVV10": -0.93, "optB88-vdW": -0.87, "RPBE": -0.55, "range": "0.40 eV, 48% of their mean size (0.08 eV without RPBE)", "signs": "agree"}, "rates": {"about": "By transition-state theory, at kT/h over the highest in free energy of the top and the two sides, with no tunnelling, diffusion or count of equivalent paths. Where two fragments meet, a constant is per site, and is to be multiplied by both coverages. The adsorbate's atoms vibrate harmonically on a rigid slab, with imaginary modes and those under 50 cm⁻¹ raised to that, which understates the entropy of what is loosely bound.", "°C": [200, 300, 400], "forward": {"rev-vdW-DF2_zero_point_change_to_the_top_eV": -0.03, "rev-vdW-DF2_prefactor_over_the_top_at_300_°C_per_s": "7.3e+11", "log10_rate_constant_per_s": {"rev-vdW-DF2": [7.2, 8.1, 8.7], "r²SCAN+rVV10": [6.6, 7.5, 8.2], "optB88-vdW": [6.9, 7.8, 8.4], "RPBE": [4.5, 5.8, 6.8], "range": [2.7, 2.3, 1.9], "range_without_RPBE": [0.6, 0.6, 0.5]}}, "backward": {"rev-vdW-DF2_zero_point_change_to_the_top_eV": 0.0, "rev-vdW-DF2_prefactor_over_the_top_at_300_°C_per_s": "3.0e+12", "log10_rate_constant_per_s": {"rev-vdW-DF2": [-2.6, 0.0, 1.9], "r²SCAN+rVV10": [-3.0, -0.3, 1.6], "optB88-vdW": [-2.1, 0.5, 2.3], "RPBE": [-1.0, 1.3, 3.0], "range": [2.0, 1.6, 1.4], "range_without_RPBE": [0.9, 0.8, 0.7]}}, "from_the_gas": {"about": "Of an ideal gas that is trapped at every collision, and then either leaves or takes this step, on 15 sites a nm².", "collisions_per_site_and_s_at_10_Pa": [7400.0, 6700.0, 6200.0], "log10_chance_per_collision": {"rev-vdW-DF2": [-6.0, -5.5, -5.1], "r²SCAN+rVV10": [-6.4, -5.8, -5.4], "optB88-vdW": [-5.5, -5.1, -4.7], "RPBE": [-12.9, -11.2, -10.0], "range": [7.4, 6.1, 5.3], "range_without_RPBE": [0.9, 0.7, 0.7]}}}, "in_rev-vdW-DF2": {"apart": {"SiClF3*": "no bond to the slab", "Cl*": "Cl to 1 Nb and 1 Si", "SiF3*": "Si to 1 Nb"}, "along_the_path": {"before": {"eV_against_the_top_on_the_structures_mesh": -0.4, "parting_Si2–Cl5_Å": 2.01, "bonded": "no bond to the slab"}, "top": {"eV_against_the_top_on_the_structures_mesh": 0.0, "parting_Si2–Cl5_Å": 2.17, "bonded": "Si to 1 Si; Cl to 1 Nb"}, "after": {"eV_against_the_top_on_the_structures_mesh": -0.74, "parting_Si2–Cl5_Å": 3.81, "bonded": "Si to 1 Si; Cl to 1 Nb and 1 Si"}}, "at_the_top": {"bonds_to_the_slab_Å": {"Si2–Si(s)": [2.72], "Cl5–Nb(s)": [2.76]}, "own_bonds_Å": {"F1–Si2": 1.6, "Si2–F3": 1.6, "Si2–F4": 1.6, "Si2–Cl5": 2.17}, "bader_charge_e": -0.28, "bader_charges_e": {"F1": -0.85, "Si2": 2.98, "F3": -0.85, "F4": -0.84, "Cl5": -0.72}, "work_function_eV": {"clean": 4.98, "with_it": 5.45}, "d_band_centre_of_the_bonded_atoms_when_clean_eV": 0.64, "largest_move_of_a_slab_atom_Å": 0.14, "wavenumbers_cm-1": "71i 19 47 62 79 100 173 193 250 297 353 432 758 843 907", "structure_Å": "F1 0.00 0.00 2.63; Si2 -1.60 0.10 2.67; F3 -2.43 -1.27 2.60; F4 -1.80 0.46 4.22; Cl5 -2.56 1.94 2.05; Si(s) -1.35 -0.34 0.00; Nb(s) -2.95 1.67 -0.67"}}, "notes": ["SiClF3* is taken as it lands from the gas, with no full bond from its Si to the slab. A form with one may be much lower, and may be the one in which it lands on another face.", "In RPBE the reactant lies above the free molecule at this structure, so that method's rates here mean little."], "run_times": ["a search for a fragment's poses with the learned potential PET-MAD (92 atoms): 743 s on 16 vCPUs (AMD EPYC).", "a search for a step's saddles with the learned potential PET-MAD (92 atoms): 2,404 s on 16 vCPUs (AMD EPYC).", "rev-vdW-DF2 search for a saddle and its ends in our DFT code, with the learned potential PET-MAD choosing the steps, 2 runs (92 atoms): 950 to 3,767 s each on 16 vCPUs (AMD EPYC).", "rev-vdW-DF2 relaxation of a slab in our DFT code (87 atoms): 33 s on 16 vCPUs (AMD EPYC).", "rev-vdW-DF2 single point on a slab in our DFT code, with a search for lower electronic states, 3 runs (87 to 92 atoms): 16 to 288 s each on 16 vCPUs (AMD EPYC).", "r²SCAN+rVV10 single point on a slab in our DFT code, with a search for lower electronic states, 2 runs (87 to 92 atoms): 89 to 219 s each on 16 vCPUs (AMD EPYC, Intel Xeon).", "optB88-vdW single point on a slab in our DFT code, with a search for lower electronic states, 2 runs (87 to 92 atoms): 48 to 119 s each on 16 vCPUs (AMD EPYC, Intel Xeon).", "RPBE single point on a slab in our DFT code, with a search for lower electronic states, 2 runs (87 to 92 atoms): 24 to 53 s each on 16 vCPUs (AMD EPYC).", "searches for saddles and their ends with a learned potential, and not DFT (92 atoms): 27 s on one shared H100.", "rev-vdW-DF2 force constants of an adsorbate by finite differences in our DFT code (92 atoms): 565 s on 16 vCPUs (AMD EPYC)."]}